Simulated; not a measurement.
{"formula": "Cs2SiS3", "space_group": "C2/m", "property": "lattice thermal conductivity", "of": {"temperature_K": 300}, "method": {"name": "the phonons' Boltzmann equation with three-phonon, four-phonon and isotope scattering, and wave-like tunnelling between branches, on forces from r²SCAN+rVV10", "program": "The DFT code, phono3py 4.13 and FourPhonon 1.3, with our own scripts for the force constants", "known_error": "In our test of r²SCAN near 300 K on 7 crystals with such strongly damped phonons, it was typically a factor of 1.4 from the measured value, and mostly too low."}, "notes": ["The crystal is taken as perfectly ordered, and any mixing of its elements on one kind of site, as in a solid solution, would usually lower the conductivity, and greatly if their masses differ widely.", "The conductivity is a mean over directions, for the perfect lattice as it is at 0 K, whether or not that survives to this temperature.", "The force constants were fitted to the forces in 118 randomly displaced supercells, with Born charges found by perturbation theory with r²SCAN.", "The strongest bonds set the cubic forces' share, which says little of a loosely held atom.", "The carriers' medians are weighted by the heat that each mode carries, and that of the free path needn't be the product of the other two. These medians follow whichever modes still carry the heat, so more scattering can raise them.", "Branches are counted from the lowest at each wavevector.", "The phonons' mesh has 770 wavevectors, and a listed mode's share of the heat is that of all its equivalent wavevectors together. The modes nearest Γ also stand for the longer waves that the mesh misses, so their shares, and those of the lowest frequencies, depend on the mesh. The four-phonon rates are sampled at random, so the lifetime and share of a mode that is scattered mostly that way can be far off.", "Tunnelling between branches is in the conductivity, and is left out of the shares of the heat and of the medians.", "An element's sites are numbered in the order in which the structure lists them.", "Wavevectors q are in the reciprocal axes of the conventional cell.", "The remaining notes are on the crystal's structure and ground state.", "The gap in r²SCAN+rVV10 is typically 20 to 30% too narrow, by our tests."], "caution": "Some of these results are doubtful; see the notes after them.", "values": {"conductivity_W_per_m_K": 0.65, "conductivity_by_axis_W_per_m_K": {"a": 0.57, "b": 0.82, "c": 0.51}, "principal_conductivities_W_per_m_K": [0.51, 0.62, 0.82], "isotopically_pure_conductivity_W_per_m_K": 0.66, "conductivity_in_100_nm_grains_W_per_m_K": 0.57, "conductivity_by_axis_within_one_100_nm_grain_W_per_m_K": {"a": 0.51, "b": 0.71, "c": 0.44}, "frequency_below_which_heat_is_carried_in_100_nm_grains_cm-1": {"50%": 30, "90%": 101}, "percent_of_heat_by_the_lowest_three_branches_in_100_nm_grains": 62, "lattice_thermal_diffusivity_mm2_per_s": 0.57, "isochoric_heat_capacity_MJ_per_m3_K": 1.15, "heat_carriers": {"median_free_path_nm": 9.4, "median_speed_km_per_s": 1.7, "median_lifetime_ps": 5.0, "percent_of_heat_capacity_that_carries_half_the_heat": 1.3}, "frequency_below_which_heat_is_carried_cm-1": {"50%": 27, "90%": 70}, "percent_of_heat_by_frequency_cm-1": {"0 to 100": 91, "100 to 200": 1, "200 to 300": 0, "300 to 400": 0, "400 to 500": 1, "500 to 600": 6, "over 600": 1}, "percent_of_heat_by_branch": {"1": 23, "2": 26, "3": 18, "4": 6, "5": 4, "6": 2, "7 to 36": 20}, "modes_that_carry_the_most_heat": [{"branch": 3, "at": "q = (1/5, 1/11, −1/7)", "equivalent_wavevectors": 4, "frequency_cm-1": 18, "speed_km_per_s": 2.7, "lifetime_ps": 25, "percent_of_heat": 2.9}, {"branch": 3, "at": "q = (0, 1/11, 0)", "equivalent_wavevectors": 2, "frequency_cm-1": 15, "speed_km_per_s": 3.5, "lifetime_ps": 25, "percent_of_heat": 2.3}, {"branch": 1, "at": "q = (1/5, 0, −1/7)", "equivalent_wavevectors": 2, "frequency_cm-1": 6, "speed_km_per_s": 1.1, "lifetime_ps": 150, "percent_of_heat": 1.8}, {"branch": 2, "at": "q = (1/5, 1/11, 0)", "equivalent_wavevectors": 4, "frequency_cm-1": 15, "speed_km_per_s": 2.6, "lifetime_ps": 15, "percent_of_heat": 1.8}, {"branch": 2, "at": "q = (2/5, 1/11, −1/7)", "equivalent_wavevectors": 4, "frequency_cm-1": 17, "speed_km_per_s": 2.6, "lifetime_ps": 15, "percent_of_heat": 1.4}, {"branch": 3, "at": "q = (1/5, 0, −1/7)", "equivalent_wavevectors": 2, "frequency_cm-1": 16, "speed_km_per_s": 2.8, "lifetime_ps": 18, "percent_of_heat": 1.4}, {"branch": 2, "at": "q = (0, 1/11, 1/7)", "equivalent_wavevectors": 4, "frequency_cm-1": 15, "speed_km_per_s": 2.4, "lifetime_ps": 14, "percent_of_heat": 1.3}, {"branch": 2, "at": "q = (1/5, 0, 0)", "equivalent_wavevectors": 2, "frequency_cm-1": 10, "speed_km_per_s": 2.0, "lifetime_ps": 29, "percent_of_heat": 1.2}], "heat_capacity_weighted_anharmonic_linewidth_percent_of_frequency": 6.4, "cubic_forces_at_classical_thermal_displacements_percent_of_harmonic": 20, "four_phonon_percent_of_heat_carrying_phonons_scattering": 26, "tunnelling_percent_of_conductivity": 20}, "structure": {"cell": {"a": 13.57, "b": 7.123, "c": 9.83, "beta": 124.89}, "sites": [["Cs", "4i", 0.0782, 0, 0.3569], ["Cs", "4i", 0.2979, 0, 0.1865], ["Si", "4i", 0.3881, 0, 0.8252], ["S", "4g", 0, 0.2734, 0], ["S", "4i", 0.2186, 0, 0.7796], ["S", "4i", 0.392, 0, 0.6174]], "relaxed_in": "r²SCAN+rVV10", "starting_structure": "a calculated one from the Materials Project"}, "ground_state": {"method": "r²SCAN+rVV10", "program": "dft", "energy_above_hull_meV_per_atom": 0, "magnetic_order": "none"}, "notes_on_the_results": {"notes": ["The direction of the lowest principal value lies 9° from c.", "The conductivity would be 38% higher without four-phonon scattering, and 1% lower in the relaxation-time approximation.", "Our own correction for the longest sound waves, which phono3py's mesh samples poorly, gives 8% of the conductivity.", "The grains' walls are taken to scatter every phonon. The conductivity in grains includes 0.13 W/(m K) of tunnelling, which was calculated again with the walls' scattering added to the modes' widths. The values by axis within one grain include tunnelling.", "Tunnelling isn't calculated again for the mean values without four-phonon scattering and with one isotope of each element, but is held at 0.13 W/(m K).", "By the fitted force constants, the lowest optical mode at Γ is 28 cm⁻¹, moving the atoms mostly along b, with 67% of its kinetic energy on Cs (67% on Cs2) and 32% on S (22% on S2); and the lowest mode of the waves that double the cell, at q = (1, 0, 1/2), is 20 cm⁻¹, moving the atoms mostly along b, with 64% of its kinetic energy on Cs (49% on Cs1 and 15% on Cs2) and 27% on S (11% on S3). Under 40 cm⁻¹ the fit can be off by tens of cm⁻¹, and can hide a weak instability. A mode can be low because its atoms are heavy, so these shares needn't show which atom is held most loosely.", "At 300 K its phonons are strongly damped. Heat then also shifts their frequencies, which is left out, and can change the value by a third or more.", "A separate calculation of its harmonic spectrum, by frozen waves, found no imaginary mode at its own wavevectors."]}, "run_times": {"this_property": ["Drawing of randomly displaced supercells: 1 s on 4 vCPUs (AMD EPYC).", "r²SCAN+rVV10 single point, 122 runs: from 6 s (36 atoms, 6 k-points) to 21 s (60 atoms, 9 k-points) on 16 vCPUs (AMD EPYC), summing to 24 min.", "r²SCAN DFPT permittivity and Born charges with their ground state (12 atoms, 30 k-points, further k-points of its own for the field's response): 24 s on 4 vCPUs (AMD EPYC 9R45).", "phono3py and FourPhonon, phonon Boltzmann transport with three-phonon scattering and randomly sampled four-phonon processes, after a fit of force constants to given forces (12 atoms, 770 three-phonon q-points): 5.7 min on 16 vCPUs (AMD EPYC).", "Together these used 7.8 vCPU-hours."]}}